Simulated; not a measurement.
{"formula": "Nb7Ni6", "space_group": "R-3m", "property": "surface energy and work function", "of": {"face": "(0 1 -1 2)", "termination": "NbNi2, with Nb at 0.08 Å beneath it as cut"}, "method": {"name": "r²SCAN on a slab", "program": "dft", "known_error": "In our r²SCAN tests on four faces of Fe and Ni, work functions were 0.25 to 1.0 eV too low, and Fe's mean surface energy matched measurement; other magnets' are untested."}, "notes": ["The slab was started in the crystal's magnetic order, and no other was tried at the face.", "The surface stress is rough: in our test on one face of a metal, it went from 0.8 to 1.9 N/m with the mesh and the thickness.", "The cut breaks 30.4 Nb–Ni (2.67 to 3.00 Å), 21.7 Nb–Nb (2.83 to 3.15 Å) and 8.7 Ni–Ni (2.40 Å) bonds per nm², for the two new faces together.", "The slab is bare and stoichiometric. A learned potential (PET-OMat) chose its cut and starting positions, from which r²SCAN relaxed it. A reconstruction may have been missed, and no other thickness was tried."], "caution": "The crystal's structure or ground state is in some doubt; see the notes after the results.", "values": {"surface_energy_J_per_m2": 2.59, "work_function_eV": 4.34, "tensile_surface_stress_averaged_over_directions_N_per_m": 2.0, "outer_atoms_move_out_from_slab_middle_A": {"Ni": -0.16, "Nb": -0.17}}, "structure": {"cell": {"a": 4.902, "c": 26.84}, "sites": [["Nb", "3a", 0, 0, 0], ["Nb", "6c", 0, 0, 0.164], ["Nb", "6c", 0, 0, 0.3469], ["Nb", "6c", 0, 0, 0.4514], ["Ni", "18h", 0.1635, 0.8365, 0.7448]], "relaxed_in": "r²SCAN", "starting_structure": "a calculated one from the Materials Project", "slab": {"atoms": 39, "thickness_A": 12.1, "surface_cell": {"a": 4.9, "b": 9.38, "gamma": 90.0}}}, "ground_state": {"method": "r²SCAN", "program": "dft", "energy_above_hull_meV_per_atom": 0, "magnetic_order": "ferromagnetic", "kind_of_order_is_decided_in_this_method": false}, "notes_on_the_results": {"notes": ["The remaining notes are on the crystal's structure and ground state.", "The magnetic order is undecided, since the lowest states are too close to rank with confidence. DFT often gives a metal weak moments that the real one lacks, so this one's may not be real."]}, "run_times": {"this_property": ["The learned potential PET-OMat, first guess at the structure, which DFT may not use (13 atoms): 12 s on 4 vCPUs (AMD EPYC).", "The learned potential PET-OMat, screening and relaxations of candidate slabs, 3 runs (at most 96 atoms): from 46 s (1 face) to 1.9 min (13 faces) on 16 vCPUs (Intel Xeon), summing to 3.7 min.", "r²SCAN relaxation in a fixed cell, with its SCF unconverged (26 atoms, 64 k-points, spin-polarised, cell with vacuum): 4.5 min on 16 vCPUs (AMD EPYC).", "r²SCAN relaxation in a fixed cell, 4 runs (spin-polarised, cell with vacuum): from 15 min to 60 min (both of those: 39 atoms, 32 k-points, 5 steps) on 16 vCPUs (AMD EPYC), summing to 2.6 h.", "r²SCAN single point, 7 runs: from 87 s (13 atoms, 1,152 k-points) to 19 min (39 atoms, 72 k-points, spin-polarised, cell with vacuum) on 16 vCPUs, summing to 51 min.", "r²SCAN relaxation in a fixed cell, unfinished (78 atoms, 16 k-points, spin-polarised, cell with vacuum): 6.6 h on 16 vCPUs (AMD EPYC).", "Together these used 164 vCPU-hours.", "These runs were for 4 cuts of its faces together."]}}